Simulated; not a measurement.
{"fragment": "I", "formula": "I", "covered_by": "cymene*, 1 in the cell, or 0.6 a nm²", "abbreviations": {"cymene": "p-cymene, C10H14"}, "face": "Ru(0001)", "about": "Part of a network of reactions for the thermal atomic layer deposition of Ru on itself. The slab was cut from the crystal at rev-vdW-DF2's lattice (a = 2.711, c = 4.276 Å), and is 6.4 Å thick, with its lowest 50% of atoms held. In rev-vdW-DF2's tests of this slab with Cl, CO and an adatom, a finer k-mesh than the energies' moved an energy of adsorption by up to 0.01 eV (0.5%), a wider cell (where the site was the same) by 0.01 eV (0.6%), and more held layers by 0.07 eV (3.3%), where the percentages are of those energies' mean size.", "method": "Plane-wave PAW DFT in our DFT code. rev-vdW-DF2 made the structures and vibrations, from starts that learned potentials proposed, and r²SCAN+rVV10, optB88-vdW and RPBE are single points on those structures. optB88-vdW is close kin to rev-vdW-DF2, so their agreement shows little. RPBE has no dispersion, so it binds large fragments too weakly, to the slab and to each other. A star marks what is adsorbed. Energies are electronic, with no zero-point energy unless they say so. PET-MAD ran with D3 dispersion. The slab is Ru100, with its lowest 50 atoms held, in a cell of 1.59 nm² by 25 Å, with a dipole correction. Its k-mesh is 2×2 shifted for structures and 3×3 shifted for energies, which are extrapolated from a Gaussian smearing of 0.2 eV. Each energy had a search for lower electronic states. rev-vdW-DF2's also tested for a magnet, and the other methods have spin only where it found one. In a bond or a structure the slab's atoms are marked (s) and the layer's (l), and z is from the slab's highest atom under the layer alone. Atoms count as bonded within 1.22 times the sum of their covalent radii plus 0.1 Å, and hollows of different stacking aren't told apart. Wavenumbers are with the slab held still, so by the reduced mass the stretch of a bond to one of its atoms is too low, by up to about half where that atom is much the lighter. The layer is held still too, so the stretch of a heavy atom's bond to one of its light atoms can be several times too low. The layer's copies are spectators, and whatever the equation names is added to them. Every structure has that same count, which stay whole on the slab but are arranged anew, and its energy is taken against the layer alone, as its own search arranged it, which needn't be the lowest way. What is added can squeeze the spectators into the rest of a small cell, which can cost more than on a wide face at this coverage. Only a metal atom that is added, bare or in a complex, may bond to spectators, and not if one of its ligands is their like. Any other bond to one counts as another species, and so as another step. Whether such a layer would form, or last at a process's temperature, isn't tested here.", "the_layer_alone_in_rev-vdW-DF2": {"copies_by_their_bonds": {"C to 1 Ru (×5); H to 1 Ru": 1}}, "known_errors": ["Against 9 binding energies of H, O and small molecules on Ru, Rh and Ir, derived from measurements, the mean absolute error was 0.33 eV (29% of the mean size) in rev-vdW-DF2, 0.49 (43%) in r²SCAN+rVV10, 0.33 (29%) in optB88-vdW and 0.29 (25%) in RPBE. In rev-vdW-DF2, all of them were too strong. RPBE's error is mostly that of NH₃ and two alkanes, which it binds too weakly or not at all. In rev-vdW-DF2, 7 differences between them of over 0.2 eV (0.61 on average) were 25% off, and 100% had the right sign. So rev-vdW-DF2 missed our pass mark (0.2 eV and 25%, with differences under 50% off and 85% right in sign). Trends between faces are barely tested. No measured case had a halogen, a precursor or a large ligand, or was on Mo or a compound.", "That check is of clean faces. Among spectators only two values were checked, water's binding among O on Ru and CO's barrier to burning among O on Rh (with 0.44 of a layer, against the measured 0.5), and the mean absolute error was 0.18 eV (20% of the mean size) in rev-vdW-DF2, 0.33 (37%) in r²SCAN+rVV10, 0.18 (21%) in optB88-vdW and 0.27 (30%) in RPBE. These are too few for a pass.", "A lower arrangement may exist. A fragment that is no step's reactant has seldom had such a start.", "Of 161 random states and tops on covered faces, a search twice as long from another seed found one lower by over 0.1 eV for 29 (18%), by 1.12 eV at most, and only a higher one for 25. It found one for 1 of the 2 that had none.", "In 14 random cases with no spin in the narrower cells, VASP's r²SCAN+rVV10 gave the saddles' heights over their two ends within 0.008 eV of this program's on average (1.0% of their mean size), and 0.04 eV at worst."], "search": "The learned potential PET-MAD relaxed 73 starts, and then 32 changes to the lowest. Some were set aside, as it bonded to a spectator (1 start). Another learned potential relaxed the lowest again. DFT relaxed 4 of the proposed structures.", "reaction": "I(g) → I*", "its_energy_eV": {"covered": {"rev-vdW-DF2": -3.59, "r²SCAN+rVV10": -3.78, "optB88-vdW": -3.51, "RPBE": -2.87, "range": "0.91 eV, 26% of their mean size (0.27 eV without RPBE)", "signs": "agree"}, "clean": {"rev-vdW-DF2": -3.7, "r²SCAN+rVV10": -3.9, "optB88-vdW": -3.61, "RPBE": -2.98}}, "rise_from_the_clean_face_eV": {"rev-vdW-DF2": 0.11, "r²SCAN+rVV10": 0.13, "optB88-vdW": 0.1, "RPBE": 0.11, "range": "0.03 eV, 27% of their mean size (0.03 eV without RPBE)", "signs": "agree"}, "in_rev-vdW-DF2": {"bonded": "I to 3 Ru", "bonded_on_the_clean_face": "I to 3 Ru", "bonds_to_the_slab_Å": {"I1–Ru(s)": [2.73, 2.74, 2.74]}, "bader_charge_e": -0.18, "work_function_eV": {"the_layer_alone": 4.25, "with_it": 4.13}, "wavenumbers_cm-1": "63 66 128", "to_the_nearest_spectators_Å": ["I1–H(l) 4.64"], "structure_Å": "I1 0.00 0.00 2.18; Ru(s) -0.01 -1.59 -0.05; Ru(s) -1.39 0.79 -0.05; Ru(s) 1.36 0.79 -0.05; H(l) 1.82 -4.27 2.29"}, "notes": ["Some of the clean face's values are from a cell of another width."], "run_times": ["a search for a fragment's layers with the learned potential PET-MAD (244 atoms): 3,726 s on 16 vCPUs (AMD EPYC).", "anneals by molecular dynamics, and relaxations with a learned potential, and not DFT (124 atoms): 136 s on one shared H100.", "relaxations with a learned potential, and not DFT, 2 runs (124 to 125 atoms): 2 s each on one shared H100.", "rev-vdW-DF2 relaxation of a slab in our DFT code, 9 runs (124 to 125 atoms): 252 to 878 s each on 16 vCPUs (AMD EPYC, Intel Xeon).", "a run of our DFT code that needed more memory (124 atoms): 637 s on 16 vCPUs (AMD EPYC).", "rev-vdW-DF2 single point on a slab in our DFT code, with a search for lower electronic states (124 atoms): 344 s on 32 vCPUs (AMD EPYC).", "a search for a fragment's poses with the learned potential PET-MAD (101 atoms): 86 s on 16 vCPUs (Intel Xeon).", "a search for a fragment's poses among spectators with the learned potential PET-MAD (125 atoms): 298 s on 16 vCPUs (AMD EPYC).", "r²SCAN+rVV10 single point on a slab in our DFT code, with a search for lower electronic states, 2 runs (124 to 125 atoms): 345 to 1,318 s each on 16 vCPUs (AMD EPYC, Intel Xeon).", "optB88-vdW single point on a slab in our DFT code, with a search for lower electronic states, 2 runs (124 to 125 atoms): 95 to 167 s each on 16 vCPUs (AMD EPYC).", "RPBE single point on a slab in our DFT code, with a search for lower electronic states, 2 runs (124 to 125 atoms): 77 to 296 s each on 16 vCPUs (AMD EPYC, Intel Xeon).", "rev-vdW-DF2 single point on a slab in our DFT code, with a search for lower electronic states, 2 runs (124 to 125 atoms): 85 to 971 s each on 16 vCPUs (AMD EPYC, Intel Xeon).", "rev-vdW-DF2 force constants of an adsorbate by finite differences in our DFT code (125 atoms): 280 s on 16 vCPUs (Intel Xeon)."]}